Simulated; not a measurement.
{"material": "Ag(111) on SrO(001) (rock salt structure)", "family": "metal films on oxides and halides", "design": {"metal": "Ag(111)", "substrate": "SrO(001)"}, "interface": "Ag(111) on SrO(001) (rock salt structure)", "metal_structure": "fcc", "model": "A clean film on a clean face, at 0 K. It is strained to a common cell with at least six of its atoms to a layer, and never to a smaller one or a multiple of that, even where the two lattices match, so it usually meets the face at many different sites. The work of adhesion is the work to part them, or twice the metal's surface energy if that is less. The contact angle follows from it by the Young–Dupré equation.", "method": "r²SCAN+rVV10 with PAW at 450 eV, in the DFT code. The learned potential PET-MAD searched for the face's reconstruction and the film's placing, and DFT relaxed the lowest that it found, with the ceramic's lower half held and the film's outer layers rigid. There is no dipole correction. Each material's crystal and surface energy, and an insulator's band edges, were calculated once beforehand, and aren't among this design's timed runs.", "check_against_measurements": {"summary": "The work of adhesion was compared with published wetting, mostly read at second hand (Harding 1970, Ogino 1973, Li 1992, Gladkikh 2015, and others). Nearly all is of liquid drops, whose works were divided by 0.78, the median ratio of the liquids' measured tensions to the calculated surface energies. On 46 pairs, changes were 0.73 J/m² off, against 0.84 for predicting none, but changes of substrate alone were no better than predicting none, and Fe, Co and Ni on silica came out about 1 J/m² too low. So the least change is supported only for a change of metal. A single contact angle, fitted to all pairs, does better, at 0.60. Pairs that reacted in the laboratory were left out, though some are allowed here, such as Ti on MgO. The angle was not scored, and the height and the barrier are unchecked. Three pairs that were found later, on Y₂O₃ and BaTiO₃, were missed by 0.4 to 0.6 J/m², and leave those figures nearly as they are. Only 16 of the listed crystals were compared, so the rest are unchecked, as are films of Sb, Bi and compounds.", "properties": {"work of adhesion": {"bar": "missed, with an error in a change of 0.73 J/m² where at most 0.45 was allowed, and 73% of signs right where 80% were needed", "least_change_taken_as_resolved": "0.8 J/m²"}}, "failed": {"a work of adhesion's change between two substrates": "an error in a change of 0.68 J/m², against a bar of 0.45 and 0.60 for predicting no change"}}, "work_of_adhesion_J_per_m2": 0.73, "work_to_part_J_per_m2": 0.73, "work_to_part_before_sides_relax_J_per_m2": 0.85, "work_to_part_by_PET_MAD_J_per_m2": 0.41, "contact_angle_degrees": 114, "metal_surface_energy_J_per_m2": 1.24, "ceramic_surface_energy_mean_of_both_faces_J_per_m2": 0.76, "first_layer_above_highest_ceramic_atom_angstrom": 2.87, "first_layer_to_nearest_ceramic_atom": {"Ag–O": {"least_angstrom": 2.52, "mean_angstrom": 3.31}, "Ag–Sr": {"least_angstrom": 3.14, "mean_angstrom": 3.31}}, "in_the_top_angstrom_of_a_cell_of_the_bare_face": "1 Sr and 1 O", "area_angstrom2": 66.1, "film_principal_strains": [0.0298, -0.009], "angle_as_laid_between_film_shortest_in_plane_bond_and_face_shortest_repeat_degrees": 15.9, "k_mesh": [5, 2, 1], "electron_barrier_with_HSE06_edges_eV": 2.66, "ceramic_HSE06_gap_on_its_mesh_eV": 4.79, "barrier_range_over_the_middle_atoms_eV": 0.35, "barrier_definition": "The bulk's HSE06 conduction edge, lined up on the electrostatic potential at the slab's middle atoms, less the slab's r²SCAN+rVV10 Fermi level. The range is the span of those atoms' line-ups. That span is between single sites of a thin, relaxed slab, and isn't the mean's error. In 173 test designs the innermost atoms alone moved the mean by at most about 0.25 eV.", "bulk_HSE06_and_r2SCAN_edges_seconds_on_16_CPUs": 6, "structure_relaxed_by_PET_MAD": {"cell_angstrom": [[3.635, 3.635, 0.0], [-7.269, 10.904, 0.0], [0.0, 0.0, 28.852]], "elements": ["O", "O", "O", "O", "O", "Sr", "Sr", "Sr", "Sr", "Sr", "O", "O", "O", "O", "O", "Sr", "Sr", "Sr", "Sr", "Sr", "O", "O", "O", "O", "O", "Sr", "Sr", "Sr", "Sr", "Sr", "O", "O", "O", "O", "O", "Sr", "Sr", "Sr", "Sr", "Sr", "Ag", "Ag", "Ag", "Ag", "Ag", "Ag", "Ag", "Ag", "Ag", "Ag", "Ag", "Ag", "Ag", "Ag", "Ag", "Ag", "Ag", "Ag", "Ag", "Ag", "Ag", "Ag", "Ag", "Ag", "Ag", "Ag", "Ag", "Ag", "Ag", "Ag", "Ag", "Ag", "Ag", "Ag", "Ag", "Ag"], "positions_angstrom": [[-1.817, 9.086, 5.555], [-5.452, 9.086, 5.555], [-5.452, 12.721, 5.555], [1.817, 5.451, 5.555], [-1.817, 5.451, 5.555], [-3.635, 7.269, 5.5], [-3.635, 10.904, 5.5], [-3.635, 14.538, 5.5], [-0.0, 3.634, 5.5], [-0.0, 7.269, 5.5], [-3.635, 7.27, 8.036], [-3.635, 10.904, 8.036], [0.0, 0.0, 8.036], [-0.0, 3.635, 8.036], [0.0, 7.27, 8.036], [-1.817, 9.087, 8.036], [-5.452, 9.087, 8.036], [1.817, 1.817, 8.036], [1.817, 5.452, 8.036], [-1.817, 5.452, 8.036], [-1.822, 9.086, 10.651], [-5.451, 9.08, 10.647], [1.814, 1.814, 10.66], [1.814, 5.45, 10.641], [-1.815, 5.444, 10.659], [-3.637, 7.265, 10.643], [-3.638, 10.9, 10.646], [-0.003, -0.004, 10.634], [-0.002, 3.629, 10.647], [-0.004, 7.267, 10.636], [-3.648, 7.277, 13.138], [-3.623, 10.887, 13.164], [-7.275, 10.902, 13.095], [-0.003, 3.633, 13.182], [0.01, 7.251, 13.11], [-1.813, 9.072, 13.232], [-5.462, 9.086, 13.224], [-5.453, 12.712, 13.264], [1.816, 5.444, 13.207], [-1.827, 5.453, 13.254], [-2.497, 13.416, 16.355], [0.29, 14.247, 16.013], [-0.448, 11.351, 16.084], [-4.494, 15.406, 16.265], [-1.688, 16.246, 16.454], [-6.575, 17.478, 16.194], [-3.711, 18.239, 15.965], [-4.924, 23.114, 16.391], [-5.721, 20.274, 16.437], [-1.323, 14.558, 18.677], [-2.168, 11.691, 18.563], [0.625, 12.546, 18.583], [-3.394, 16.605, 18.648], [-4.153, 13.789, 18.705], [-5.377, 18.569, 18.625], [-2.599, 19.386, 18.535], [-7.403, 20.653, 18.687], [-4.55, 21.45, 18.699], [-0.171, 15.747, 21.0], [-0.979, 12.92, 21.0], [-1.787, 10.093, 21.0], [-2.19, 17.767, 21.0], [-2.998, 14.94, 21.0], [-4.21, 19.786, 21.0], [-5.018, 16.959, 21.0], [-6.229, 21.805, 21.0], [-7.037, 18.978, 21.0], [-2.594, 13.324, 23.352], [0.233, 14.132, 23.352], [-0.575, 11.305, 23.352], [-4.614, 15.344, 23.352], [-1.787, 16.151, 23.352], [-6.633, 17.363, 23.352], [-3.806, 18.17, 23.352], [-5.017, 23.017, 23.352], [-5.825, 20.19, 23.352]]}, "structure_relaxed_by_DFT": {"cell_angstrom": [[3.635, 3.635, 0.0], [-7.269, 10.904, 0.0], [0.0, 0.0, 28.852]], "elements": ["O", "O", "O", "O", "O", "Sr", "Sr", "Sr", "Sr", "Sr", "O", "O", "O", "O", "O", "Sr", "Sr", "Sr", "Sr", "Sr", "O", "O", "O", "O", "O", "Sr", "Sr", "Sr", "Sr", "Sr", "O", "O", "O", "O", "O", "Sr", "Sr", "Sr", "Sr", "Sr", "Ag", "Ag", "Ag", "Ag", "Ag", "Ag", "Ag", "Ag", "Ag", "Ag", "Ag", "Ag", "Ag", "Ag", "Ag", "Ag", "Ag", "Ag", "Ag", "Ag", "Ag", "Ag", "Ag", "Ag", "Ag", "Ag", "Ag", "Ag", "Ag", "Ag", "Ag", "Ag", "Ag", "Ag", "Ag", "Ag"], "positions_angstrom": [[-1.817, 9.086, 5.555], [-5.452, 9.086, 5.555], [-5.452, 12.721, 5.555], [1.817, 5.451, 5.555], [-1.817, 5.451, 5.555], [-3.635, 7.269, 5.5], [-3.635, 10.904, 5.5], [-3.635, 14.538, 5.5], [-0.0, 3.634, 5.5], [-0.0, 7.269, 5.5], [-3.635, 7.27, 8.036], [-3.635, 10.904, 8.036], [0.0, 0.0, 8.036], [0.0, 3.635, 8.036], [0.0, 7.27, 8.036], [-1.817, 9.087, 8.036], [-5.452, 9.087, 8.036], [1.817, 1.817, 8.036], [1.817, 5.452, 8.036], [-1.817, 5.452, 8.036], [-1.827, 9.094, 10.66], [-5.449, 9.081, 10.659], [1.813, 1.819, 10.672], [1.815, 5.452, 10.659], [-1.81, 5.442, 10.664], [-3.636, 7.268, 10.621], [-3.635, 10.902, 10.631], [-0.0, -0.002, 10.614], [-0.001, 3.634, 10.633], [-0.001, 7.268, 10.615], [-3.656, 7.285, 13.131], [-3.62, 10.884, 13.208], [-7.278, 10.908, 13.07], [-0.01, 3.638, 13.254], [0.013, 7.252, 13.086], [-1.805, 9.069, 13.194], [-5.46, 9.09, 13.188], [-5.447, 12.712, 13.217], [1.817, 5.448, 13.182], [-1.836, 5.466, 13.204], [-2.528, 13.442, 16.251], [0.26, 14.271, 15.858], [-0.466, 11.369, 16.002], [-4.514, 15.439, 16.186], [-1.713, 16.279, 16.35], [-6.594, 17.497, 16.108], [-3.719, 18.262, 15.766], [-4.944, 23.137, 16.301], [-5.733, 20.289, 16.333], [-1.328, 14.579, 18.522], [-2.177, 11.704, 18.412], [0.611, 12.568, 18.446], [-3.401, 16.621, 18.508], [-4.158, 13.803, 18.563], [-5.381, 18.581, 18.479], [-2.616, 19.396, 18.395], [-7.405, 20.669, 18.545], [-4.557, 21.467, 18.555], [-0.156, 15.736, 20.819], [-0.963, 12.91, 20.819], [-1.771, 10.082, 20.819], [-2.175, 17.756, 20.819], [-2.983, 14.929, 20.819], [-4.194, 19.775, 20.819], [-5.002, 16.948, 20.819], [-6.214, 21.794, 20.819], [-7.021, 18.967, 20.819], [-2.579, 13.313, 23.172], [0.248, 14.121, 23.172], [-0.56, 11.294, 23.172], [-4.598, 15.333, 23.172], [-1.771, 16.14, 23.172], [-6.617, 17.352, 23.172], [-3.79, 18.16, 23.172], [-5.002, 23.006, 23.172], [-5.81, 20.179, 23.172]]}, "run_times": ["search of a film's placings with PET-MAD (76 atoms): 65 s on 16 vCPUs (AMD EPYC).", "r²SCAN+rVV10 relaxation of a slab, 5 runs (36 to 76 atoms): 58 to 472 s each on 16 vCPUs (AMD EPYC, Intel Xeon).", "r²SCAN+rVV10 levels of a slab (76 atoms): 64 s on 16 vCPUs (AMD EPYC)."]}